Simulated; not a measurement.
{"material": "amorphous SiO₂/largely crystalline HfO₂ with an oxide layer of 50% B and 50% Mg", "family": "dipole layers between amorphous silica and largely crystalline hafnia", "design": {"dopant": "Mg", "codopant": "B", "share": 50}, "added_cations_1e14_per_cm2": {"B": 3.63, "Mg": 3.63}, "method": "Learned potentials made this structure. NEP89 quenched the two films, and PET-MAD relaxed them, and then, with every mass set to 25 u, melted the middle of the stack at 5000 K, held it at 3200 K for 4.5 ps, cooled it to 1400 K in 9 ps and then to 100 K, and relaxed it. r²SCAN at 500 eV (PAW, Γ point, dipole correction) then relaxed it for up to 12 steps, towards 0.12 eV/Å. Atoms tagged 0 stayed where the potentials put them, and those tagged 2 moved as one body. The undoped stacks' and crystalline oxides' values were calculated beforehand in the DFT code, with the same PAW files. A threshold shift is the vacuum step of a blank, which is the same stack with a layer of HfO₂, less this stack's.", "check_against_measurements": "This method missed its check: for six elements, differences between mean shifts were 0.32 V off, where 0.25 was allowed and predicting no change gives 0.44. That supports a large change's direction, and not its size. The other quantities are unchecked.", "limits": "There is no silicon channel, gate metal or fixed charge, and the layer was put at the interface by hand. The potentials have no explicit long-range electrostatics. PET-MAD's energies favour large dipoles more than r²SCAN's do, so it probably exaggerates differences between layers. The slab's free faces can set its gap. The melt's height is fixed by an assumed volume for each oxide, which the added thickness mostly repeats.", "note": "This is one small glass. Its step scatters from glass to glass by 0.6 to 1.2 V, depending on the layer, so only the mean of many is a prediction. A state's shares are as the DFT code divides it among the atoms, and another division would give other shares.", "zero_of_the_shifts": "The blank only adds HfO₂ to HfO₂, which should shift nothing, yet its vacuum step lies 0.26 ± 0.05 V from that of the stack with no layer, for an unknown cause. So the zero of these shifts is unsure by about that much, and those from the blank were mostly more negative than the measured ones. This layer's mean shift is negative from the blank and positive from the stack with no layer, so the calculation doesn't show which way it moves a threshold.", "threshold_shift_of_all_cells_V": {"mean": -0.23, "standard_error": 0.079, "cells": 127, "mean_from_the_stack_with_no_layer": 0.039}, "r2SCAN": {"vacuum_step_hafnia_less_silica_eV": -0.339, "slab_gap_eV": 4.466, "highest_filled_state_shares": {"O": 0.94, "Si": 0.02, "Hf": 0.03, "Mg": 0.01, "B": 0.01}, "lowest_empty_state_shares": {"O": 0.58, "Si": 0.12, "Hf": 0.23, "Mg": 0.06, "B": 0.01}, "threshold_shift_V": -0.629, "largest_force_left_eV_per_angstrom": 0.083, "dopants": {"B": {"effective_coordination_number": 2.96, "oxygen_bond_angstrom": 1.364, "share_of_its_oxygens_on_Si": 0.5, "share_of_its_oxygens_on_Hf": 0.5}, "Mg": {"effective_coordination_number": 3.86, "oxygen_bond_angstrom": 1.978, "share_of_its_oxygens_on_Si": 0.53, "share_of_its_oxygens_on_Hf": 0.59}}, "Si_O_Si_bridges": 40, "oxygens_on_one_Si": 16, "O_O_bonds": 0}, "structure_from_the_learned_potentials": {"cell_angstrom": [10.5, 10.5, 29.0], "elements": "O O O Si O O Si O O Si Si Si O O Si Si O Si O Si O Si Si Si O O Si O Si O O O Si Si O O Si O O Si O O Si O O O O O O O O O O Si O Si Si O O Si O O O O O O O O Si O O O O Hf Hf O O O O O O O O Hf Hf O O Hf O O O Hf O O O O Hf Hf O O O O Hf O Hf O O O Hf O Hf Hf O O O O O Hf Hf Hf O O O Hf Hf O O Hf O Hf O O O Hf O Hf O O O O Hf O Hf O Mg B B O O O O Mg O B Mg O Mg O B O O O", "tags": "011011110011110001000010000011011101011110111101000011001110011110001010212112212221211212111111112222111222212212111221122122111222221121122211111111111111111111", "positions_angstrom": [[9.99, 1.163, 5.669], [6.406, 1.338, 11.306], [4.416, 7.958, 13.407], [6.334, 0.602, 7.459], [10.098, 8.412, 9.73], [7.958, 4.345, 14.799], [2.604, 3.758, 15.566], [0.712, 8.988, 11.932], [8.33, 4.993, 8.162], [7.31, 4.896, 9.426], [0.832, 1.717, 9.321], [3.667, 7.624, 9.567], [8.752, 10.087, 11.406], [0.775, 2.937, 10.346], [10.016, 8.405, 8.05], [2.273, 7.023, 7.279], [2.165, 5.665, 6.381], [7.516, 6.511, 11.681], [5.89, 4.426, 8.745], [10.462, 2.546, 6.458], [2.137, 4.033, 8.45], [7.879, 7.685, 6.236], [3.365, 3.916, 12.63], [8.198, 4.75, 6.545], [9.816, 9.944, 7.549], [5.176, 10.099, 6.907], [4.969, 8.501, 7.129], [7.59, 0.715, 6.44], [5.712, 1.733, 12.738], [7.143, 6.343, 10.12], [8.616, 7.689, 7.673], [2.358, 3.539, 13.889], [8.329, 2.976, 13.999], [10.215, 9.702, 10.826], [2.608, 6.528, 8.804], [7.914, 3.866, 10.532], [9.007, 10.452, 6.224], [9.207, 1.987, 14.821], [2.815, 4.156, 11.135], [6.18, 0.12, 10.265], [2.775, 0.115, 11.632], [3.49, 7.952, 6.684], [4.644, 6.691, 12.504], [8.826, 5.548, 11.941], [0.114, 0.472, 10.022], [0.69, 0.828, 13.059], [8.546, 9.016, 5.472], [10.184, 2.198, 19.683], [6.987, 0.029, 8.824], [0.841, 7.789, 7.328], [8.214, 6.169, 5.702], [1.482, 3.083, 6.097], [4.166, 6.997, 10.957], [1.705, 10.179, 12.796], [6.249, 7.796, 6.391], [5.566, 3.624, 7.346], [1.622, 4.299, 10.023], [6.24, 6.298, 12.568], [2.332, 1.084, 9.099], [2.477, 4.132, 6.866], [10.492, 2.224, 8.041], [6.785, 2.511, 13.645], [4.645, 0.211, 9.836], [2.714, 8.954, 9.671], [3.964, 5.353, 13.074], [5.664, 2.043, 7.659], [4.088, 3.887, 6.718], [4.992, 8.235, 8.718], [3.079, 0.002, 10.06], [6.736, 4.058, 6.298], [0.713, 5.554, 10.33], [9.41, 3.754, 6.115], [3.575, 0.462, 21.514], [8.943, 0.58, 19.314], [2.163, 5.719, 21.999], [2.415, 2.167, 19.928], [10.151, 9.307, 19.728], [8.784, 2.22, 23.479], [8.786, 9.216, 23.48], [2.323, 5.835, 19.786], [1.048, 0.47, 21.714], [6.299, 3.971, 21.714], [0.726, 9.22, 23.526], [4.445, 9.521, 14.637], [10.08, 0.469, 23.106], [4.202, 3.376, 15.853], [2.416, 9.17, 19.899], [2.164, 9.219, 21.999], [10.439, 4.312, 18.248], [8.785, 5.721, 23.481], [2.448, 7.607, 17.811], [8.664, 3.739, 19.169], [7.539, 0.239, 17.593], [5.252, 0.411, 13.549], [2.433, 0.462, 17.982], [6.56, 9.245, 11.106], [3.731, 0.455, 19.451], [6.22, 9.175, 17.678], [8.827, 7.464, 21.522], [3.534, 9.217, 23.472], [8.828, 0.464, 21.523], [0.725, 2.22, 23.527], [1.082, 9.201, 18.353], [4.744, 2.102, 18.788], [1.371, 5.697, 17.878], [6.3, 0.472, 21.714], [3.574, 3.966, 21.516], [1.046, 3.969, 21.711], [4.827, 7.469, 23.101], [7.596, 2.163, 19.945], [7.415, 9.22, 22.007], [2.162, 2.22, 21.998], [7.631, 9.315, 19.843], [5.973, 2.219, 23.527], [4.9, 9.272, 19.216], [7.996, 5.743, 19.833], [5.077, 7.268, 17.61], [4.827, 0.468, 23.099], [10.08, 3.968, 23.105], [1.078, 2.205, 18.22], [4.879, 5.583, 19.472], [1.049, 7.468, 21.713], [6.3, 7.471, 21.716], [3.747, 7.381, 19.317], [4.827, 3.969, 23.1], [5.974, 5.719, 23.528], [5.51, 5.874, 15.742], [6.381, 4.102, 15.93], [5.856, 8.26, 15.686], [7.414, 2.22, 22.006], [3.532, 2.217, 23.469], [3.534, 5.72, 23.471], [0.727, 5.718, 23.526], [10.079, 7.468, 23.105], [2.527, 3.876, 18.088], [8.876, 7.676, 19.405], [3.576, 7.465, 21.514], [0.0, 0.383, 17.828], [7.13, 4.4, 17.716], [8.824, 3.968, 21.523], [7.414, 5.72, 22.008], [5.974, 9.221, 23.527], [3.872, 3.836, 19.472], [10.482, 7.304, 18.165], [10.359, 6.92, 11.189], [8.651, 4.167, 11.644], [7.597, 1.567, 17.138], [8.646, 2.241, 17.66], [7.57, 7.654, 17.886], [1.595, 2.546, 16.104], [2.033, 5.214, 16.013], [0.56, 1.964, 14.526], [8.333, 7.892, 11.947], [5.438, 7.087, 16.263], [4.66, 1.706, 16.802], [4.784, 10.306, 16.532], [6.524, 6.037, 18.5], [9.048, 3.272, 12.54], [7.834, 9.108, 11.52], [6.563, 2.08, 16.42], [2.501, 9.704, 14.123], [4.481, 2.752, 12.511]]}, "structure_after_r2SCAN": {"cell_angstrom": [10.5, 10.5, 29.0], "elements": "O O O Si O O Si O O Si Si Si O O Si Si O Si O Si O Si Si Si O O Si O Si O O O Si Si O O Si O O Si O O Si O O O O O O O O O O Si O Si Si O O Si O O O O O O O O Si O O O O Hf Hf O O O O O O O O Hf Hf O O Hf O O O Hf O O O O Hf Hf O O O O Hf O Hf O O O Hf O Hf Hf O O O O O Hf Hf Hf O O O Hf Hf O O Hf O Hf O O O Hf O Hf O O O O Hf O Hf O Mg B B O O O O Mg O B Mg O Mg O B O O O", "tags": "011011110011110001000010000011011101011110111101000011001110011110001010212112212221211212111111112222111222212212111221122122111222221121122211111111111111111111", "positions_angstrom": [[9.99, 1.163, 5.669], [6.334, 1.414, 11.204], [4.163, 7.988, 13.331], [6.334, 0.602, 7.459], [10.067, 8.436, 9.713], [7.8, 4.381, 14.734], [2.226, 3.867, 15.287], [0.658, 8.932, 11.886], [8.33, 4.993, 8.162], [7.31, 4.896, 9.426], [0.836, 1.729, 9.322], [3.663, 7.627, 9.555], [8.701, 10.138, 11.339], [0.789, 2.948, 10.351], [10.016, 8.405, 8.05], [2.273, 7.023, 7.279], [2.165, 5.665, 6.381], [7.481, 6.565, 11.683], [5.89, 4.426, 8.745], [10.462, 2.546, 6.458], [2.137, 4.033, 8.45], [7.879, 7.685, 6.236], [3.234, 3.992, 12.474], [8.198, 4.75, 6.545], [9.816, 9.944, 7.549], [5.176, 10.099, 6.907], [4.969, 8.501, 7.129], [7.59, 0.715, 6.44], [5.531, 1.832, 12.569], [7.108, 6.335, 10.129], [8.616, 7.689, 7.673], [2.09, 3.655, 13.593], [8.086, 3.017, 13.906], [10.176, 9.731, 10.812], [2.608, 6.528, 8.804], [7.937, 3.886, 10.532], [9.007, 10.452, 6.224], [8.829, 1.844, 14.616], [2.732, 4.424, 11.015], [6.143, 0.134, 10.24], [2.706, 0.092, 11.599], [3.49, 7.952, 6.684], [4.585, 6.723, 12.494], [8.778, 5.593, 11.97], [0.118, 0.462, 9.973], [0.482, 0.772, 12.814], [8.546, 9.016, 5.472], [9.768, 2.308, 19.325], [6.987, 0.029, 8.824], [0.841, 7.789, 7.328], [8.214, 6.169, 5.702], [1.482, 3.083, 6.097], [4.164, 6.991, 10.928], [1.585, 10.171, 12.721], [6.249, 7.796, 6.391], [5.566, 3.624, 7.346], [1.517, 4.365, 9.951], [6.207, 6.463, 12.593], [2.328, 1.097, 9.08], [2.477, 4.132, 6.866], [10.492, 2.224, 8.041], [6.521, 2.811, 13.386], [4.61, 0.184, 9.809], [2.691, 8.944, 9.635], [4.014, 5.306, 13.017], [5.664, 2.043, 7.659], [4.088, 3.887, 6.718], [4.992, 8.235, 8.718], [3.045, -0.01, 10.033], [6.736, 4.058, 6.298], [0.502, 5.559, 10.171], [9.41, 3.754, 6.115], [3.112, 0.554, 21.13], [8.541, 0.702, 18.946], [1.7, 5.811, 21.615], [1.967, 2.272, 19.533], [9.692, 9.406, 19.333], [8.32, 2.312, 23.095], [8.322, 9.308, 23.096], [1.877, 5.903, 19.396], [0.584, 0.561, 21.33], [5.836, 4.062, 21.33], [0.263, 9.312, 23.142], [4.293, 9.63, 14.494], [9.616, 0.56, 22.722], [3.837, 3.505, 15.565], [1.947, 9.278, 19.512], [1.701, 9.31, 21.615], [10.01, 4.434, 17.894], [8.321, 5.812, 23.097], [2.022, 7.709, 17.438], [8.244, 3.84, 18.824], [7.191, 0.357, 17.228], [5.139, 0.528, 13.429], [1.996, 0.562, 17.593], [6.508, 9.292, 11.128], [3.283, 0.551, 19.067], [5.917, 9.297, 17.559], [8.364, 7.555, 21.138], [3.07, 9.308, 23.088], [8.364, 0.556, 21.139], [0.262, 2.312, 23.143], [0.642, 9.303, 17.966], [4.315, 2.214, 18.459], [0.937, 5.798, 17.501], [5.836, 0.563, 21.33], [3.111, 4.058, 21.132], [0.583, 4.061, 21.327], [4.364, 7.561, 22.717], [7.166, 2.251, 19.558], [6.952, 9.312, 21.623], [1.699, 2.312, 21.615], [7.151, 9.399, 19.414], [5.51, 2.311, 23.143], [4.452, 9.359, 18.981], [7.558, 5.826, 19.469], [4.689, 7.472, 17.28], [4.363, 0.56, 22.715], [9.616, 4.06, 22.721], [0.639, 2.299, 17.839], [4.421, 5.693, 19.085], [0.586, 7.56, 21.329], [5.837, 7.562, 21.332], [3.306, 7.501, 18.948], [4.364, 4.06, 22.716], [5.511, 5.81, 23.144], [5.312, 6.059, 15.483], [6.032, 4.218, 15.599], [5.714, 8.438, 15.451], [6.951, 2.312, 21.622], [3.069, 2.309, 23.086], [3.071, 5.812, 23.087], [0.264, 5.81, 23.142], [9.616, 7.56, 22.721], [2.111, 3.968, 17.659], [8.477, 7.735, 19.037], [3.113, 7.556, 21.13], [-0.427, 0.496, 17.461], [6.656, 4.443, 17.418], [8.361, 4.059, 21.139], [6.951, 5.812, 21.624], [5.51, 9.313, 23.143], [3.41, 3.946, 19.096], [10.061, 7.386, 17.811], [10.361, 6.966, 11.193], [8.645, 4.223, 11.651], [7.254, 1.674, 16.753], [8.273, 2.376, 17.293], [7.18, 7.689, 17.549], [1.173, 2.659, 15.726], [1.623, 5.336, 15.632], [0.173, 2.025, 14.154], [8.32, 7.941, 11.894], [5.218, 7.278, 15.995], [4.333, 1.831, 16.498], [4.453, 10.41, 16.379], [6.081, 6.108, 18.15], [9.032, 3.327, 12.565], [7.8, 9.154, 11.494], [6.209, 2.179, 16.034], [2.318, 9.794, 14.094], [4.221, 2.723, 12.266]]}, "run_times": ["melt and quench of 2 cells with the learned potential PET-MAD, 64 runs (162 atoms): 2,674 to 4,575 s each on 4 vCPUs (AMD EPYC, Intel Xeon).", "r²SCAN relaxation, 128 runs (162 atoms): 99 to 1,332 s each on 16 vCPUs (AMD EPYC, Intel Xeon).", "HSE06 single point, 4 runs (162 atoms): 365 to 832 s each on 16 vCPUs (AMD EPYC, Intel Xeon)."]}